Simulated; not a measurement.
{"material": "amorphous SiO₂/largely crystalline HfO₂ with an oxide layer of Tc", "family": "dipole layers between amorphous silica and largely crystalline hafnia", "design": {"dopant": "Tc", "codopant": null, "share": 50}, "added_cations_1e14_per_cm2": {"Tc": 7.26}, "method": "Learned potentials made this structure. NEP89 quenched the two films, and PET-MAD relaxed them, and then, with every mass set to 25 u, melted the middle of the stack at 5000 K, held it at 3200 K for 4.5 ps, cooled it to 1400 K in 9 ps and then to 100 K, and relaxed it. r²SCAN at 500 eV (PAW, Γ point, dipole correction) then relaxed it for up to 12 steps, towards 0.12 eV/Å. Atoms tagged 0 stayed where the potentials put them, and those tagged 2 moved as one body. The undoped stacks' and crystalline oxides' values were calculated beforehand in the DFT code, with the same PAW files. A threshold shift is the vacuum step of a blank, which is the same stack with a layer of HfO₂, less this stack's. In trials with Tc alone, no chain of bonds joined the silica to the hafnia in 8 of 11 cells. The shift of such a cell is that of two separate faces with the oxide between them, and not of a bonded gate stack.", "check_against_measurements": "This method missed its check: for six elements, differences between mean shifts were 0.32 V off, where 0.25 was allowed and predicting no change gives 0.44. That supports a large change's direction, and not its size. The other quantities are unchecked. No measured shift was compared for Tc.", "limits": "There is no silicon channel, gate metal or fixed charge, and the layer was put at the interface by hand. The potentials have no explicit long-range electrostatics. PET-MAD's energies favour large dipoles more than r²SCAN's do, so it probably exaggerates differences between layers. The slab's free faces can set its gap. The melt's height is fixed by an assumed volume for each oxide, which the added thickness mostly repeats.", "note": "This is one small glass. Its step scatters from glass to glass by 0.6 to 1.2 V, depending on the layer, so only the mean of many is a prediction. A state's shares are as the DFT code divides it among the atoms, and another division would give other shares.", "zero_of_the_shifts": "The blank only adds HfO₂ to HfO₂, which should shift nothing, yet its vacuum step lies 0.26 ± 0.05 V from that of the stack with no layer, for an unknown cause. So the zero of these shifts is unsure by about that much, and those from the blank were mostly more negative than the measured ones.", "left_out_of_the_mean_because": "the gap was under 0.2 eV", "r2SCAN": {"vacuum_step_hafnia_less_silica_eV": -1.533, "slab_gap_eV": 0.175, "highest_filled_state_shares": {"Si": 0.0, "O": 0.44, "Hf": 0.03, "Tc": 0.53}, "lowest_empty_state_shares": {"Si": 0.0, "O": 0.48, "Hf": 0.03, "Tc": 0.49}, "threshold_shift_V": -0.01, "largest_force_left_eV_per_angstrom": 0.587, "dopants": {"Tc": {"effective_coordination_number": 3.97, "oxygen_bond_angstrom": 1.745, "share_of_its_oxygens_on_Si": 0.0, "share_of_its_oxygens_on_Hf": 0.55}}, "Si_O_Si_bridges": 48, "oxygens_on_one_Si": 0, "O_O_bonds": 1}, "structure_from_the_learned_potentials": {"cell_angstrom": [10.5, 10.5, 32.0], "elements": "Si O Si Si Si O O O O Si O O Si O O O O O Si O O Si O O Si Si O Si O Si O O O O Si O O Si O Si O O O Si Si O Si Si Si O Si O O O Si O O O O O O O O Si O O O O O Si O O Hf O Hf O O O O O O Hf O O O Hf Hf O Hf O O Hf Hf Hf O O Hf O Hf O O Hf Hf Hf O Hf O O O Hf O O Hf Hf Hf O O O O O O Hf O O Hf O O O O O O O O O O Hf O O Hf Hf O O O O O O O O Tc O Tc O O O O Tc Tc O O O O Tc O O Tc O O O O O O O O O O O Tc Tc O O", "tags": "000010011100010000011100110110011101101110000110110000111001101111001000221212122212212122222111211121122122221122122121122111222221111112111111111111111111111111111111111111111111", "positions_angstrom": [[8.664, 9.329, 6.055], [10.185, 8.838, 5.994], [7.684, 6.596, 5.908], [7.259, 2.282, 8.334], [7.862, 8.845, 11.449], [2.057, 10.131, 5.976], [5.978, 1.662, 7.54], [2.682, 5.503, 11.069], [4.431, 7.366, 11.747], [2.795, 2.381, 8.894], [9.453, 3.037, 5.062], [3.985, 9.291, 7.452], [4.941, 5.082, 6.082], [10.124, 10.408, 9.251], [10.035, 4.465, 7.31], [1.264, 8.725, 8.04], [8.048, 9.364, 7.575], [1.68, 3.224, 8.108], [7.469, 8.053, 8.375], [3.641, 9.747, 12.41], [3.578, 7.296, 9.286], [2.056, 9.905, 12.026], [6.226, 5.941, 5.565], [8.746, 0.332, 5.445], [5.269, 4.352, 8.991], [3.941, 6.366, 10.581], [8.416, 2.32, 7.219], [9.156, 0.767, 10.246], [4.17, 3.18, 9.126], [5.539, 1.998, 5.995], [4.389, 0.881, 5.724], [0.359, 6.155, 12.133], [0.088, 7.987, 10.278], [7.86, 1.409, 9.537], [3.386, 0.126, 6.766], [2.219, 2.027, 10.342], [0.503, 4.904, 9.774], [2.026, 5.938, 5.929], [8.562, 10.299, 11.385], [4.835, 8.934, 11.625], [6.758, 3.711, 8.914], [6.88, 1.986, 5.072], [7.811, 8.13, 5.307], [4.512, 8.522, 8.753], [0.859, 4.606, 8.224], [10.082, 1.898, 10.928], [1.091, 2.104, 11.487], [1.22, 8.806, 6.418], [1.15, 5.04, 11.265], [5.157, 5.348, 10.251], [9.922, 4.499, 5.682], [8.8, 5.603, 5.286], [1.813, 5.718, 7.53], [5.887, 7.891, 8.234], [10.48, 7.706, 11.882], [1.111, 3.623, 12.066], [6.387, 9.032, 12.123], [4.932, 5.23, 7.685], [3.539, 5.602, 5.463], [1.934, 9.771, 10.4], [1.49, 0.869, 12.485], [0.9, 5.006, 5.165], [4.818, 9.44, 10.067], [0.726, 9.23, 9.456], [7.777, 8.183, 9.956], [8.924, 7.949, 12.314], [4.967, 3.49, 5.771], [1.839, 7.519, 5.676], [1.066, 8.717, 12.617], [8.409, 1.913, 5.648], [7.998, 6.759, 7.523], [3.024, 1.074, 8.009], [6.304, 5.22, 25.413], [7.416, 3.47, 25.122], [4.968, 10.149, 22.858], [10.137, 10.468, 24.925], [6.069, 0.02, 21.17], [7.746, 1.721, 26.936], [5.942, 3.392, 21.334], [4.938, 1.718, 26.888], [10.136, 3.463, 24.92], [3.64, 10.468, 26.511], [3.481, 10.019, 20.592], [2.168, 10.467, 25.119], [7.417, 10.473, 25.123], [2.021, 8.604, 21.504], [1.052, 1.718, 25.402], [6.013, 5.133, 23.289], [1.054, 8.718, 25.404], [2.496, 8.719, 26.934], [2.495, 1.72, 26.928], [8.892, 3.468, 26.509], [1.054, 5.216, 25.403], [9.831, 2.755, 19.608], [0.384, 3.867, 21.01], [8.968, 8.91, 22.456], [6.305, 8.722, 25.411], [6.766, 1.43, 19.292], [9.83, 7.21, 22.841], [8.631, 1.653, 22.952], [4.888, 10.471, 24.928], [7.14, 5.099, 21.544], [4.66, 6.92, 22.741], [8.891, 10.47, 26.511], [7.748, 5.219, 26.938], [5.192, 10.413, 19.301], [10.19, 1.719, 26.881], [4.938, 5.219, 26.887], [2.166, 6.968, 25.12], [6.302, 1.721, 25.412], [5.627, 0.62, 17.309], [3.533, 8.71, 22.903], [3.64, 6.967, 26.512], [3.638, 3.468, 26.511], [10.08, 0.137, 22.745], [10.135, 6.967, 24.921], [4.938, 8.718, 26.884], [6.043, 8.562, 23.32], [2.495, 5.218, 26.933], [9.306, 0.84, 20.674], [5.955, 1.638, 23.222], [8.894, 6.968, 26.512], [7.748, 8.724, 26.938], [1.309, 1.858, 19.712], [4.575, 3.43, 22.879], [3.491, 5.135, 22.888], [4.887, 6.968, 24.928], [10.19, 5.216, 26.878], [4.887, 3.468, 24.929], [2.167, 3.47, 25.116], [10.19, 8.713, 26.88], [7.307, 7.249, 17.513], [0.865, 8.72, 23.249], [0.654, 6.932, 21.358], [3.28, 1.973, 23.596], [7.188, 1.724, 21.529], [8.006, 9.361, 19.294], [7.416, 6.972, 25.128], [9.918, 3.485, 22.817], [1.932, 5.257, 21.539], [1.851, 5.74, 16.729], [9.785, 7.374, 15.191], [8.732, 5.444, 22.705], [0.794, 5.087, 23.264], [3.954, 1.59, 19.552], [2.875, 3.231, 17.262], [5.567, 8.394, 19.239], [9.895, 9.053, 17.42], [7.016, 2.344, 17.658], [5.774, 3.32, 17.124], [2.942, 8.168, 17.33], [0.612, 1.896, 23.265], [7.966, 6.268, 19.931], [9.718, 1.095, 18.247], [10.026, 10.082, 14.819], [9.539, 10.065, 19.174], [1.888, 4.453, 17.841], [8.202, 3.415, 18.417], [5.89, 6.627, 21.209], [2.936, 3.09, 21.398], [3.386, 1.034, 22.555], [2.628, 1.396, 20.744], [8.454, 3.372, 21.059], [4.18, 7.115, 16.954], [10.457, 8.788, 15.782], [2.117, 7.646, 18.701], [0.404, 9.247, 19.851], [5.637, 1.209, 14.494], [1.331, 0.125, 21.554], [3.161, 6.926, 21.238], [0.25, 3.862, 18.081], [3.625, 9.677, 17.856], [2.43, 4.969, 19.411], [5.591, 5.602, 18.712], [3.185, 0.882, 15.621], [4.8, 9.216, 15.261], [4.784, 0.36, 15.657], [6.583, 6.921, 18.988], [1.806, 8.578, 15.937], [7.807, 1.696, 16.336]]}, "structure_after_r2SCAN": {"cell_angstrom": [10.5, 10.5, 32.0], "elements": "Si O Si Si Si O O O O Si O O Si O O O O O Si O O Si O O Si Si O Si O Si O O O O Si O O Si O Si O O O Si Si O Si Si Si O Si O O O Si O O O O O O O O Si O O O O O Si O O Hf O Hf O O O O O O Hf O O O Hf Hf O Hf O O Hf Hf Hf O O Hf O Hf O O Hf Hf Hf O Hf O O O Hf O O Hf Hf Hf O O O O O O Hf O O Hf O O O O O O O O O O Hf O O Hf Hf O O O O O O O O Tc O Tc O O O O Tc Tc O O O O Tc O O Tc O O O O O O O O O O O Tc Tc O O", "tags": "000010011100010000011100110110011101101110000110110000111001101111001000221212122212212122222111211121122122221122122121122111222221111112111111111111111111111111111111111111111111", "positions_angstrom": [[8.664, 9.329, 6.055], [10.185, 8.838, 5.994], [7.684, 6.596, 5.908], [7.259, 2.282, 8.334], [7.867, 8.851, 11.441], [2.057, 10.131, 5.976], [5.978, 1.662, 7.54], [2.681, 5.506, 11.061], [4.422, 7.38, 11.741], [2.8, 2.384, 8.891], [9.453, 3.037, 5.062], [3.985, 9.291, 7.452], [4.941, 5.082, 6.082], [10.121, 10.41, 9.239], [10.035, 4.465, 7.31], [1.264, 8.725, 8.04], [8.048, 9.364, 7.575], [1.68, 3.224, 8.108], [7.469, 8.053, 8.375], [3.643, 9.762, 12.398], [3.574, 7.301, 9.286], [2.06, 9.919, 12.006], [6.226, 5.941, 5.565], [8.746, 0.332, 5.445], [5.27, 4.354, 8.991], [3.939, 6.37, 10.58], [8.416, 2.32, 7.219], [9.16, 0.771, 10.237], [4.174, 3.181, 9.122], [5.539, 1.998, 5.995], [4.389, 0.881, 5.724], [0.367, 6.164, 12.132], [0.095, 7.995, 10.285], [7.858, 1.407, 9.535], [3.386, 0.126, 6.766], [2.228, 2.035, 10.341], [0.501, 4.905, 9.772], [2.026, 5.938, 5.929], [8.573, 10.301, 11.377], [4.837, 8.944, 11.617], [6.76, 3.713, 8.909], [6.88, 1.986, 5.072], [7.811, 8.13, 5.307], [4.512, 8.522, 8.753], [0.859, 4.606, 8.224], [10.093, 1.902, 10.909], [1.096, 2.114, 11.48], [1.22, 8.806, 6.418], [1.149, 5.046, 11.263], [5.157, 5.354, 10.249], [9.922, 4.499, 5.682], [8.8, 5.603, 5.286], [1.813, 5.718, 7.53], [5.887, 7.891, 8.234], [10.481, 7.714, 11.89], [1.111, 3.63, 12.065], [6.389, 9.038, 12.111], [4.932, 5.23, 7.685], [3.539, 5.602, 5.463], [1.938, 9.784, 10.385], [1.498, 0.88, 12.476], [0.9, 5.006, 5.165], [4.817, 9.446, 10.06], [0.725, 9.234, 9.454], [7.779, 8.185, 9.952], [8.922, 7.953, 12.306], [4.967, 3.49, 5.771], [1.839, 7.519, 5.676], [1.076, 8.734, 12.606], [8.409, 1.913, 5.648], [7.998, 6.759, 7.523], [3.024, 1.074, 8.009], [6.516, 4.958, 25.299], [7.628, 3.209, 25.009], [5.177, 9.895, 22.704], [10.349, 10.206, 24.811], [6.348, -0.208, 21.074], [7.958, 1.46, 26.823], [6.174, 3.169, 21.244], [5.149, 1.456, 26.775], [10.348, 3.202, 24.807], [3.852, 10.206, 26.398], [3.824, 9.788, 20.643], [2.38, 10.205, 25.006], [7.629, 10.211, 25.009], [2.326, 8.338, 21.428], [1.264, 1.456, 25.288], [6.238, 4.879, 23.181], [1.266, 8.456, 25.291], [2.708, 8.457, 26.821], [2.707, 1.458, 26.814], [9.104, 3.206, 26.396], [1.266, 4.955, 25.289], [10.045, 2.475, 19.482], [0.645, 3.566, 20.898], [9.154, 8.654, 22.418], [6.517, 8.46, 25.297], [6.896, 1.428, 19.209], [10.064, 6.972, 22.742], [8.874, 1.414, 22.85], [5.1, 10.209, 24.815], [7.384, 4.846, 21.415], [4.892, 6.645, 22.655], [9.103, 10.208, 26.398], [7.96, 4.957, 26.825], [5.626, 10.096, 19.168], [10.402, 1.457, 26.767], [5.15, 4.957, 26.774], [2.378, 6.706, 25.007], [6.514, 1.459, 25.298], [5.826, 0.538, 17.192], [3.752, 8.423, 22.855], [3.852, 6.705, 26.399], [3.85, 3.206, 26.398], [10.3, -0.152, 22.591], [10.347, 6.705, 24.807], [5.15, 8.456, 26.771], [6.251, 8.324, 23.2], [2.707, 4.956, 26.82], [9.288, 0.575, 20.513], [6.154, 1.38, 23.109], [9.106, 6.706, 26.399], [7.96, 8.462, 26.824], [1.567, 1.571, 19.55], [4.816, 3.169, 22.778], [3.704, 4.84, 22.798], [5.099, 6.706, 24.814], [10.402, 4.954, 26.764], [5.099, 3.206, 24.816], [2.379, 3.208, 25.002], [10.402, 8.451, 26.767], [7.036, 6.88, 17.362], [1.083, 8.492, 23.144], [0.915, 6.686, 21.286], [3.473, 1.707, 23.48], [7.43, 1.485, 21.425], [7.549, 9.462, 18.8], [7.628, 6.71, 25.014], [10.159, 3.2, 22.696], [2.145, 5.005, 21.458], [1.376, 6.216, 17.141], [10.117, 7.404, 14.847], [8.97, 5.22, 22.555], [1.01, 4.819, 23.163], [4.201, 1.278, 19.437], [2.92, 3.935, 16.711], [5.5, 8.033, 19.22], [9.644, 8.945, 17.206], [7.2, 2.261, 17.563], [5.974, 3.254, 17.017], [2.858, 8.23, 17.579], [0.859, 1.602, 23.105], [7.979, 5.837, 19.63], [9.877, 0.87, 18.138], [9.984, 10.174, 14.744], [9.308, 9.819, 18.934], [1.857, 4.69, 17.744], [8.447, 3.281, 18.294], [6.145, 6.4, 21.132], [3.177, 2.785, 21.267], [3.53, 0.76, 22.463], [2.89, 1.126, 20.58], [8.706, 3.131, 20.943], [3.886, 7.003, 17.114], [10.456, 8.844, 15.642], [2.191, 8.049, 19.164], [-0.324, 8.665, 19.77], [5.824, 1.007, 14.39], [1.446, -0.26, 21.237], [3.431, 6.627, 21.167], [0.461, 3.662, 17.989], [3.828, 9.657, 17.84], [2.58, 4.855, 19.312], [5.399, 5.265, 18.743], [3.388, 0.991, 15.621], [4.765, 9.135, 15.236], [4.912, 0.281, 15.594], [6.474, 6.54, 18.902], [1.743, 8.771, 16.198], [7.963, 1.559, 16.251]]}, "run_times": ["melt and quench of 2 cells with the learned potential PET-MAD, 64 runs (180 atoms): 2,883 to 8,793 s each on 4 vCPUs (AMD EPYC, Intel Xeon).", "r²SCAN relaxation, 114 runs (180 atoms): 167 to 1,161 s each on 16 vCPUs (AMD EPYC, Intel Xeon).", "HSE06 single point, 4 runs (180 atoms): 916 to 1,909 s each on 16 vCPUs (AMD EPYC, Intel Xeon).", "r²SCAN relaxation (180 atoms): 895 s on 16 vCPUs (AMD EPYC)."]}